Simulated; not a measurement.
{"formula": "SrFeN3", "space_group": "Cmcm", "property": "magnetic ordering temperature, exchange couplings and magnons", "method": {"name": "r²SCAN linear response, with a classical Monte Carlo", "program": "The DFT code and UppASD 6.0.2", "known_error": "On insulators it came within a fifth of the measured ordering temperature for 10 of 16 in our first test, but within a quarter for only 3 of 11 in a second, where it gave 0.5 to 5 times the measured one."}, "notes": ["The spins are turned slightly, with all the electrons free to relax, and the energy is mapped on E = −Σ J e·e over pairs of unit vectors, so a positive J favours parallel spins.", "The response is on a k-mesh of 300 points, with 112 empty bands and a smearing of 0.05 eV.", "The Curie–Weiss temperature is much rougher than an ordering temperature, and can have the wrong sign where couplings compete.", "A coupling's neighbours are the number of such pairs that an atom of its first site has, on average.", "With the same couplings, quantum spins S would have mean-field and Curie–Weiss temperatures (S + 1)/S times as large as these classical ones.", "For Cr, Mn, Fe and Ni, r²SCAN's couplings are about 1.1 to 1.7 times too strong (judging by Alaei et al., arXiv:2504.15764). Classical spins order too low, which partly hides that in the temperature.", "An element's sites are numbered as they come in the structure.", "The remaining notes are on the crystal's structure and ground state.", "r²SCAN can choose the wrong magnetic order, or give one to a crystal that really has none."], "caution": "Some of these results are doubtful; see the notes after them.", "values": {"neel_temperature_K": 1200, "mean_field_temperature_K": 2220, "curie_weiss_temperature_K": -629, "model_keeps_the_order": true, "magnon_bandwidth_meV": 665, "fastest_magnon_speed_km_per_s": 180, "slowest_magnon_speed_km_per_s": 32, "mean_spins_with_what_they_induce_μB": {"Fe": 2.31}, "chief_couplings": [{"pair": "Fe–Fe", "distance_Å": 3.61, "neighbours": 2, "spins": "opposed", "J_meV": -147.4}, {"pair": "Fe–Fe", "distance_Å": 4.07, "neighbours": 2, "spins": "parallel", "J_meV": 107.5}, {"pair": "Fe–Fe", "distance_Å": 5.44, "neighbours": 4, "spins": "opposed", "J_meV": -18.3}, {"pair": "Fe–Fe", "distance_Å": 5.66, "neighbours": 2, "spins": "parallel", "J_meV": -7.9}, {"pair": "Fe–Fe", "distance_Å": 7.71, "neighbours": 4, "spins": "opposed", "J_meV": -1.6}]}, "structure": {"cell": {"a": 4.071, "b": 11.979, "c": 5.662}, "sites": [["Sr", "4c", 0, 0.3828, 0.25], ["Fe", "4c", 0, 0.0933, 0.25], ["N", "4a", 0, 0, 0], ["N", "8g", 0.1509, 0.6917, 0.25]], "relaxed_in": "r²SCAN", "starting_structure": "a calculated one from the Alexandria database"}, "ground_state": {"method": "r²SCAN", "program": "dft", "energy_above_hull_meV_per_atom": 0, "magnetic_order": "antiferromagnetic"}, "notes_on_the_results": {"notes": ["In this calculation it is an insulator. That is judged on a k-mesh, between whose points so narrow a gap may close. The moment on N2 (0.13 μB) counts as induced, and not as a spin.", "All of one atom's couplings add up to: Fe +574 meV. In such a sum each counts as positive where it favours this order. The model fades them out between 7 and 14 Å, and each sum is of the faded ones, though the chief couplings are given whole. In the model, parallel spins lie 368 meV per spin above this order, with the structure held.", "In the model this order is stable against every small turn, so no spiral, canting or other order lies lower.", "The magnons are from linear spin-wave theory without anisotropy. The highest magnons lie above this calculation's gap of about 0.22 eV, though the theory assumes that they lie far below the electrons' own excitations. So their bandwidth may be far too high.", "The remaining notes are on the crystal's structure and ground state.", "Calculated moments can open a gap as narrow as this crystal's in one that is really a metal, as r²SCAN's do in TaSe₂, though a real gap may also be wider."]}, "run_times": {"this_property": ["r²SCAN single point (10 atoms, 120 k-points, spin-polarised, light settings): 13 s on 4 vCPUs (AMD EPYC).", "r²SCAN single point with exchange couplings (10 atoms, 300 k-points, spin-polarised): 6.1 min on 16 vCPUs (Intel Xeon).", "UppASD, classical Heisenberg Monte Carlo temperature scan with the model's ground state and spin waves (2 spins and 176 couplings per cell, supercells of some thousands of spins): 29 s on 16 vCPUs (AMD EPYC).", "Together these used 1.8 vCPU-hours."]}}